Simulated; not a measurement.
{"property": "how strain changes a point defect's energies", "host": "fluorite-type CoSi2", "formula": "CoSi2", "defect": "Sb on a site of Co", "symbol": "Sb_Co", "method": "Plane-wave PAW DFT, in a supercell of 96 sites with 6×6×6 k-points, Methfessel–Paxton smearing of 0.2 eV and the defect's own symmetry, at 0 K and without vibrations, dispersion or spin–orbit coupling. It started on that site and was rattled and relaxed, and no other site was searched. PBEsol relaxed the atoms to 0.005 eV/Å without strain, and to 0.01 at each strain of the series. r²SCAN and RPBE each moved the atoms again, without strain. Each method has its own lattice and elastic constants, and its cutoff's middle is 390 eV in PBEsol, 570 eV in r²SCAN and 390 eV in RPBE. Each relaxed cell was searched for lower electronic states of that symmetry. A strained one starts from the unstrained structure and magnetic order, so another form may come lower under strain. Dipoles come from the stress less the perfect supercell's, averaged over the defect's own symmetry.", "known_error": "On about 4×4×4 k-points the main method (PBEsol, or RPBE in Fe, Co and Ni) missed 63 measured volumes of solutes and vacancies in elemental metals by just over 25% of their mean size on average, with every clear sign right, which narrowly fails a mark that was set beforehand. It was worst in iron and for both vacancies that were checked, whose contractions came out about twice the measured ones. No compound was checked. The series' departures from straight lines depend on the k-mesh, and are unsure.", "definitions": "Strain and stress are positive in tension. The conventional cell's a lies along x and its b in the plane of x and y, and tensors are listed as xx, yy, zz, yz, xz and xy. The elastic dipole is minus the formation energy's slope in the strain, with the atoms' chemical potentials fixed. The relaxation volume is that energy's slope in the pressure, where 1 Å³ is 6.24 meV/GPa. It's the crystal's change of volume at a fixed number of sites. An atom's listed neighbours are only its nearest, and may leave out bonds that are over about a tenth longer. Under biaxial strain the crystal is a film on the named plane with a free face, and under uniaxial stress a bar along the named direction with free sides, both by linear elasticity.", "notes": [], "host_crystal": {"space_group": "Fm-3m", "a_b_c_Å": {"PBEsol": [5.312, 5.312, 5.312], "r²SCAN": [5.315, 5.315, 5.315], "RPBE": [5.391, 5.391, 5.391]}, "volume_per_atom_Å3": {"PBEsol": 12.49, "r²SCAN": 12.51, "RPBE": 13.05}, "bulk_modulus_GPa": {"PBEsol": 194, "r²SCAN": 197, "RPBE": 171}, "elastic_constants_in_PBEsol_GPa": {"C11": 263, "C12": 160, "C44": 96}}, "structure_in_PBEsol": {"point_group_within_0.04_Å": "m-3m", "in_words": "One Sb has 8 Si at 2.62 Å, and lies on a site of Co, which in the perfect crystal has 8 neighbours at a mean 2.30 Å. The host's other largest moves are Si by 0.32 Å, Si by 0.32 Å, Si by 0.32 Å and Si by 0.32 Å.", "nearest_atoms_Å": ["Sb 0.00 0.00 0.00", "Si 1.51 1.51 1.51", "Si -1.51 -1.51 -1.51", "Si 1.51 1.51 -1.51", "Si 1.51 -1.51 1.51", "Si -1.51 1.51 -1.51", "Si 1.51 -1.51 -1.51", "Si -1.51 -1.51 1.51", "Si -1.51 1.51 1.51"]}, "Bader_charges_and_volumes_in_PBEsol": "Sb -0.59 e and 22.0 Å³; the perfect host's Co -1.17 e and 13.5 Å³; the perfect host's Si +0.58 e and 12.0 Å³", "elastic_dipole_eV": {"PBEsol": [25.1, 25.1, 25.1, 0.0, 0.0, 0.0], "r²SCAN": [25.5, 25.5, 25.5, 0.0, 0.0, 0.0], "RPBE": [23.5, 23.5, 23.5, 0.0, 0.0, 0.0]}, "relaxation_volume_Å3": {"PBEsol": 20.7, "r²SCAN": 20.7, "RPBE": 22.0}, "slopes_of_the_formation_energy": {"meV_per_%_of_biaxial_strain": {"(0 0 1)": {"PBEsol": -196, "r²SCAN": -204, "RPBE": -176}}, "meV_per_%_of_strain_under_uniaxial_stress": {"[1 0 0]": {"PBEsol": -61, "r²SCAN": -64, "RPBE": -54}}}, "agreement_of_the_methods": "Each of the defect's volumes and slopes has 3 methods. Of the 3 that aren't close to zero, they agree on every sign, and their range is a median 13% of the largest size.", "series_in_PBEsol": {"hydrostatic_pressure": {"volume_change_%": [-1.5, 0.0, 1.5], "pressure_GPa": [3.02, 0.0, -2.81], "defect": {"change_in_formation_energy_meV": [382, 0, -372], "mean_distance_from_Sb_to_its_8_nearest_Si_Å": [2.607, 2.623, 2.639]}}, "biaxial_strain_on_(0 0 1)": {"strain_%": [-2.0, -1.0, 0.0, 1.0, 2.0], "stress_GPa": [-4.57, -2.27, 0.0, 2.28, 4.63], "volume_change_per_unit_strain": 0.78, "defect": {"change_in_formation_energy_meV": [390, 193, 0, -201, -412], "mean_distance_from_Sb_to_its_8_nearest_Si_Å": [2.605, 2.614, 2.623, 2.632, 2.641]}}, "uniaxial_stress_along_[1 0 0]": {"strain_%": [-1.0, 0.0, 1.0], "stress_GPa": [-1.47, 0.0, 1.36], "volume_change_per_unit_strain": 0.24, "defect": {"change_in_formation_energy_meV": [58, 0, -62], "mean_distance_from_Sb_to_its_8_nearest_Si_Å": [2.62, 2.623, 2.626]}}}, "run_times": ["PBEsol relaxation, in the DFT code (96 atoms): 27 s on 16 vCPUs (AMD EPYC).", "PBEsol relaxation and search for lower states of the perfect supercell, in the DFT code (96 atoms): 55 s on 16 vCPUs (AMD EPYC).", "PBEsol relaxation and search for lower states, in the DFT code (96 atoms): 342 s on 16 vCPUs (Intel Xeon).", "PBEsol relaxations and searches for lower states under strain of the perfect supercell, in the DFT code, 3 runs (96 atoms): 101 to 382 s each on 16 vCPUs (AMD EPYC).", "PBEsol relaxations and searches for lower states under strain, in the DFT code, 3 runs (96 atoms): 269 to 625 s each on 16 vCPUs (AMD EPYC).", "r²SCAN relaxation and search for lower states of the perfect supercell, in the DFT code (96 atoms): 144 s on 16 vCPUs (AMD EPYC).", "r²SCAN relaxation and search for lower states, in the DFT code (96 atoms): 817 s on 16 vCPUs (AMD EPYC 9755).", "RPBE relaxation and search for lower states of the perfect supercell, in the DFT code (96 atoms): 84 s on 16 vCPUs (AMD EPYC).", "RPBE relaxation and search for lower states, in the DFT code (96 atoms): 285 s on 16 vCPUs (AMD EPYC 9755)."]}